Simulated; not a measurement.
{"subject": "A step of wet etching: the Si–N bond of Si(CH₃)₃–NHSiH₃, attacked in water by OH⁻ with N(CH₃)₄⁺, with 3 further water molecules", "context": "The cluster is a free molecule that stands for one site of SiCN, with no lattice to hold it. The etchant is met in concentrated TMAH. Clusters and etchants are crossed systematically, so this needn't be a workable etch, and one step's rate isn't a film's etch rate.", "cluster_smiles": "C[Si:1](C)(C)[NH:2][SiH3]", "etchant_smiles": "[OH-:3].C[N+](C)(C)C", "numbered_atoms": "1 is the centre, 2 leaves it, and 3 or an atom like it attacks. Protons on N, O, S and halogens are free to move, so the names are of the starting forms.", "total_charge": 0, "method": {"search": "A learned potential (OrbMol-v2), with a correction for the solvent that we fitted to DFT, searched at random for the complexes, intermediates and saddles, with protons passing directly or by way of the other molecules. It kept only paths on which the named etchant breaks the named bond, though a water may bind the centre too, and which leave the cluster's other bonds whole. So an attack by another of the molecules, on another bond or on a capping group may be faster. Most of that search ran on a quicker network that we taught to copy the potential, which then refined the lowest. All structures are closed shells, so no path by way of radicals, or of the solid's own electrons and holes, was searched.", "structures_and_vibrations": "B3LYP-D4 in PySCF, in a C-PCM continuum of water with SMD's radii (but at least 2 Å for metals), then converged the lowest candidates, followed each saddle downhill to both its ends by relaxations in short steps, and gave the vibrations, by differences of its forces. Its basis is def2-SVP on H to F, and def2-TZVP on heavier atoms without the main groups' f functions, with diffuse functions on N, chalcogens and halogens. Every structure, vibration and energy here is from DFT or beyond. ", "energies": "Final energies are single points by PySCF, in the def2-TZVPD basis with density fitting, in SMD's continuum of water at 25 °C, with SMD18's radii for Br and I and at least 2 Å for each metal. Elements past Kr have def2's scalar-relativistic core potentials, and there is no other relativity, no spin–orbit coupling and no counterpoise correction. The second continuum is C-PCM, with 1.2 times the van der Waals radii (1.32 Å for H, and at least 2.4 Å for metals) and no surface tensions. The values in a vacuum are on the same structures. There most ions with two or more negative charges don't bind their last electrons, which only the basis holds in. CCSD(T) is a composite estimate of its basis limit in a vacuum, with ωB97M-V's solvation energy added: Hartree–Fock in quadruple zeta, MP2's correlation extrapolated from triple and quadruple zeta (both by PySCF), and Psi4's DLPNO-CCSD(T) less its local MP2 in triple zeta, with its normal cut-offs, but for a tight one on pairs and looser ones on triples. The bases are jun-cc-pV(n+d)Z for H, B to F and Al to Cl, cc-pwCVnZ for the d block, and aug-cc-pwCVnZ less its highest diffuse shell for the heavier p block, with core potentials from Cu on. The d block's outer cores and the heavier p block's d shells are correlated, and other cores are frozen. On 14 small reactions of ours, the local approximation was 0.014 eV (0.6% of their mean size) from canonical CCSD(T) on average, and at most 0.04 eV (3%), and bound every complex a little too weakly.", "charges_and_bond_orders": "Charges, Wiberg's bond orders (both in intrinsic atomic orbitals) and frontier levels are ωB97M-V's in SMD. Atoms are numbered by their lines in that point's own structure, and angles are in degrees.", "free_energies": "A free energy adds to each method's energy the zero-point and thermal terms of a rigid rotor and harmonic oscillator, with Grimme's free-rotor entropy for soft modes, at 1 mol/L. Each state is the lowest arrangement that was found for it, with no symmetry number or entropy of conformers, so values are for one bond. Changes of conformer and of hydrogen bonds, the moves of protons away from an intermediate's centre or within the reactants' and products' complexes, and a metal's uptake of water are all taken to be fast.", "barriers_and_rates": "The barrier is the largest rise in free energy along the path, from the separate reactants, their complex, or any intermediate that is reached before that rise's top. B3LYP-D4, with estimated thermal terms, judges which minima off the path are so reached. But where such a minimum seemed deep enough to raise the barrier, and its way in lay within about 30 kJ/mol of that top, ωB97M-V at 25 °C settles it for all methods. Every method's barrier is along the path that is lowest by ωB97M-V, which needn't be its own lowest. Rates are Eyring's, with no tunnelling or recrossing. The continuum is that of pure water at 25 °C at every temperature, which is a rough stand-in for a hot or concentrated bath, and its own entropy is counted in the energy. Bringing molecules together costs a gas's entropy here, so a barrier from the separate reactants probably grows too fast with temperature, by roughly 15 kJ/mol in 100 K, and these rates give no reliable activation energy."}, "known_errors": "These calculations missed their check against measurements, in every method. On 31 measured rates of molecules in water, ωB97M-V's barriers are 13 kJ/mol (17%) off on average, which is over a hundredfold in rate. It orders 49 of 53 clearly different pairs of molecules' rates rightly, but its differences are about as far off as the measured ones are large. Against 19 etch rates of Si, Ge and their compounds, each taken as one site's barrier, it's 27 kJ/mol (30%) off, and orders only 16 of 21 clear pairs rightly, so it doesn't predict selectivities. Its 22 activation energies are 30 kJ/mol (51%) too low on average. No molecule tested an oxidation, fluoride's attack on Si, or any bond of Si or Ge but Si–O, and nothing tested HfO₂, ZrO₂, a low-k film or any III–V compound but AlN. For Si–N bonds, ωB97M-V's barriers are 38 kJ/mol (40%) too low on average against six etch rates of silicon nitride, and they wrongly make it faster than silica in dilute HF. Water's own path also runs in such a bath, so a barrier above water's doesn't mean that this etchant slows the step. In our own tests, three new searches in place of the one, with an earlier and less thorough way of following them up, moved 102 barriers by 4 kJ/mol (6%) on average, 13 of them by over 10, and by at most 26. Converging and vibrating the structures again in a triple-zeta basis on every atom moved 21 smaller cases' barriers by 1.2 kJ/mol (1.4%) on average, and by at most 4. The forces leave out the grid's response. Adding it, on a finer grid, moved 34 structures' free energies by 0.3 kJ/mol on average (0.4% of a typical barrier), and by at most 3.", "separate_reactants": {"about": "The zero of every level is the cluster alone at 1 mol/L, and the etchant together with its waters at 1 mol/L, each in the continuum. That leaves out the coming together of C₄H₁₂N⁺ and OH⁻ from a dilute bath, whose free energy is +6 kJ/mol by ωB97M-V at 1 mol/L, from three waters round each.", "cluster": {"centre": "Si2", "centre's_charge": 1.53, "centre's_neighbours": [{"atoms": "Si2–N5", "group": "NH(Si), which leaves", "length_ang": 1.749, "bond_order": 0.78, "charge": -1.18, "hydrogen_bonds_accepted": 0}, {"atoms": "Si2–C1", "group": "CH₃", "length_ang": 1.871, "bond_order": 0.82, "charge": -0.91, "angle_from_the_leaving_atom": 110}, {"atoms": "Si2–C3", "group": "CH₃", "length_ang": 1.872, "bond_order": 0.82, "charge": -0.91, "angle_from_the_leaving_atom": 110}, {"atoms": "Si2–C4", "group": "CH₃", "length_ang": 1.87, "bond_order": 0.84, "charge": -0.91, "angle_from_the_leaving_atom": 107}], "highest_filled_eV": -9.234, "lowest_empty_eV": 1.017}, "etchant_with_its_waters": {"molecules": "C₄H₁₂N⁺ + OH⁻ + 3 H₂O", "highest_filled_eV": -9.823}}, "mechanism": "associative: the centre takes a new group, and the bond breaks afterwards", "lowest_path_found": [{"point": "the reactants' complex", "molecules": "Si₂C₃H₁₃N + C₄H₁₂N⁺ + OH⁻ + 3 H₂O", "free_energy_at_25_C_kJ_per_mol": {"ωB97M-V": 26.1, "PBE0-D3(BJ)": 22.7, "r²SCAN-D4": 26.7, "LC-ωPBE-D3(BJ)": 24.8, "ωB97M-V in C-PCM": 37.7}, "energy_without_thermal_terms_by_ωB97M-V_kJ_per_mol": -35.2, "centre": "Si2", "centre's_charge": 1.5, "centre's_neighbours": [{"atoms": "Si2–N5", "group": "NH(Si), which leaves", "length_ang": 1.761, "bond_order": 0.76, "charge": -1.15, "hydrogen_bonds_accepted": 1}, {"atoms": "Si2–C1", "group": "CH₃", "length_ang": 1.867, "bond_order": 0.85, "charge": -0.89, "angle_from_the_leaving_atom": 108}, {"atoms": "Si2–C3", "group": "CH₃", "length_ang": 1.867, "bond_order": 0.85, "charge": -0.9, "angle_from_the_leaving_atom": 107}, {"atoms": "Si2–C4", "group": "CH₃", "length_ang": 1.872, "bond_order": 0.82, "charge": -0.9, "angle_from_the_leaving_atom": 111}]}, {"point": "saddle 1", "what": "Between the two ends of its descents, Si2–O14 forms.", "unstable_mode_per_cm": "66i", "that_mode_mostly_changes": ["Si2–O14"], "free_energy_at_25_C_kJ_per_mol": {"ωB97M-V": 77.2, "PBE0-D3(BJ)": 82.5, "r²SCAN-D4": 81.8, "LC-ωPBE-D3(BJ)": 81.4, "ωB97M-V in C-PCM": 82.4}, "energy_without_thermal_terms_by_ωB97M-V_kJ_per_mol": 15.6, "centre": "Si2", "centre's_charge": 1.45, "centre's_neighbours": [{"atoms": "Si2–N5", "group": "NH(Si), which leaves", "length_ang": 1.876, "bond_order": 0.59, "charge": -1.15, "hydrogen_bonds_accepted": 1}, {"atoms": "Si2–C1", "group": "CH₃", "length_ang": 1.894, "bond_order": 0.82, "charge": -0.86, "angle_from_the_leaving_atom": 100}, {"atoms": "Si2–C3", "group": "CH₃", "length_ang": 1.892, "bond_order": 0.83, "charge": -0.87, "angle_from_the_leaving_atom": 95}, {"atoms": "Si2–C4", "group": "CH₃", "length_ang": 1.893, "bond_order": 0.83, "charge": -0.86, "angle_from_the_leaving_atom": 96}, {"atoms": "Si2–O14", "group": "OH", "length_ang": 2.207, "bond_order": 0.26, "charge": -0.88, "hydrogen_bonds_accepted": 2, "angle_from_the_leaving_atom": 175}]}, {"point": "intermediate 1", "what": "an adduct", "molecules": "Si₂C₃H₁₄NO⁻ + C₄H₁₂N⁺ + 3 H₂O", "free_energy_at_25_C_kJ_per_mol": {"ωB97M-V": 74.1, "PBE0-D3(BJ)": 79.8, "r²SCAN-D4": 78.0, "LC-ωPBE-D3(BJ)": 80.0, "ωB97M-V in C-PCM": 82.9}, "energy_without_thermal_terms_by_ωB97M-V_kJ_per_mol": 8.2, "centre": "Si2", "centre's_charge": 1.46, "centre's_neighbours": [{"atoms": "Si2–N5", "group": "NH(Si), which leaves", "length_ang": 1.925, "bond_order": 0.54, "charge": -1.15, "hydrogen_bonds_accepted": 1}, {"atoms": "Si2–C1", "group": "CH₃", "length_ang": 1.894, "bond_order": 0.82, "charge": -0.87, "angle_from_the_leaving_atom": 94}, {"atoms": "Si2–C3", "group": "CH₃", "length_ang": 1.898, "bond_order": 0.82, "charge": -0.87, "angle_from_the_leaving_atom": 91}, {"atoms": "Si2–C4", "group": "CH₃", "length_ang": 1.901, "bond_order": 0.82, "charge": -0.87, "angle_from_the_leaving_atom": 95}, {"atoms": "Si2–O15", "group": "OH", "length_ang": 2.039, "bond_order": 0.35, "charge": -0.86, "hydrogen_bonds_accepted": 2, "angle_from_the_leaving_atom": 176}]}, {"point": "saddle 2", "what": "Between the two ends of its descents, Si2–N5 breaks and H29 moves from O7 to N5.", "unstable_mode_per_cm": "1104i", "that_mode_mostly_changes": ["N5–H29", "O7–H29"], "free_energy_at_25_C_kJ_per_mol": {"ωB97M-V": 88.7, "PBE0-D3(BJ)": 93.1, "r²SCAN-D4": 85.2, "LC-ωPBE-D3(BJ)": 97.0, "ωB97M-V in C-PCM": 87.7}, "energy_without_thermal_terms_by_ωB97M-V_kJ_per_mol": 26.0, "centre": "Si2", "centre's_charge": 1.48, "centre's_neighbours": [{"atoms": "Si2–N5", "group": "NH(Si), which leaves", "length_ang": 2.144, "bond_order": 0.36, "charge": -1.07, "hydrogen_bonds_accepted": 1}, {"atoms": "Si2–C1", "group": "CH₃", "length_ang": 1.898, "bond_order": 0.82, "charge": -0.87, "angle_from_the_leaving_atom": 85}, {"atoms": "Si2–C3", "group": "CH₃", "length_ang": 1.892, "bond_order": 0.82, "charge": -0.88, "angle_from_the_leaving_atom": 91}, {"atoms": "Si2–C4", "group": "CH₃", "length_ang": 1.896, "bond_order": 0.82, "charge": -0.86, "angle_from_the_leaving_atom": 88}, {"atoms": "Si2–O15", "group": "OH", "length_ang": 1.852, "bond_order": 0.49, "charge": -0.92, "hydrogen_bonds_accepted": 1, "angle_from_the_leaving_atom": 172}], "other_changing_bonds": [{"atoms": "N5–H29", "length_ang": 1.307, "bond_order": 0.43}, {"atoms": "O7–H29", "length_ang": 1.219, "bond_order": 0.43}], "other_imaginary_modes_counted_as_real_per_cm": ["22i"]}, {"point": "the products' complex", "molecules": "SiC₃H₉O⁻ + C₄H₁₂N⁺ + SiH₅N + 3 H₂O", "free_energy_at_25_C_kJ_per_mol": {"ωB97M-V": -19.1, "PBE0-D3(BJ)": -17.9, "r²SCAN-D4": -23.3, "LC-ωPBE-D3(BJ)": -13.0, "ωB97M-V in C-PCM": -21.7}, "energy_without_thermal_terms_by_ωB97M-V_kJ_per_mol": -82.4, "centre": "Si2", "centre's_charge": 1.56, "centre's_neighbours": [{"atoms": "Si2–N5", "group": "NH₂(Si), which leaves", "length_ang": 3.966, "bond_order": 0, "charge": -1.02, "hydrogen_bonds_accepted": 1}, {"atoms": "Si2–C1", "group": "CH₃", "length_ang": 1.884, "bond_order": 0.78, "charge": -0.91}, {"atoms": "Si2–C3", "group": "CH₃", "length_ang": 1.884, "bond_order": 0.78, "charge": -0.91}, {"atoms": "Si2–C4", "group": "CH₃", "length_ang": 1.885, "bond_order": 0.79, "charge": -0.91}, {"atoms": "Si2–O7", "group": "O", "length_ang": 1.624, "bond_order": 0.9, "charge": -1.03, "hydrogen_bonds_accepted": 3}]}], "barrier": {"at_25_C_kJ_per_mol": {"ωB97M-V": 88.7, "PBE0-D3(BJ)": 93.1, "r²SCAN-D4": 85.2, "LC-ωPBE-D3(BJ)": 97.0, "ωB97M-V in C-PCM": 87.7}, "range_over_the_methods_kJ_per_mol": 11.8, "that_range_as_percent_of_ωB97M-V's_barrier": 13, "by_ωB97M-V_it_runs": "from the separate reactants to saddle 2", "its_parts_by_ωB97M-V_kJ_per_mol": {"energy_in_a_vacuum": -28.0, "the_continuum": 54.0, "zero_point_energy": 4.7, "thermal_enthalpy": -2.3, "minus_T_times_entropy": 60.3}, "the_same_rise_by_the_structures'_B3LYP-D4_kJ_per_mol": 110.9}, "rates": [{"celsius": 25, "barrier_by_ωB97M-V_kJ_per_mol": 88.7, "log10_of_the_rate_per_second_with_1_mol_per_L_of_etchant_with_its_parts_together": {"ωB97M-V": -2.8, "PBE0-D3(BJ)": -3.5, "r²SCAN-D4": -2.1, "LC-ωPBE-D3(BJ)": -4.2, "ωB97M-V in C-PCM": -2.6}}, {"celsius": 80, "barrier_by_ωB97M-V_kJ_per_mol": 99.8, "log10_of_the_rate_per_second_with_1_mol_per_L_of_etchant_with_its_parts_together": {"ωB97M-V": -1.9, "PBE0-D3(BJ)": -2.6, "r²SCAN-D4": -1.4, "LC-ωPBE-D3(BJ)": -3.1, "ωB97M-V in C-PCM": -1.8}}], "net_reaction": {"about": "That bond's reaction with the neutral reagent, between separate molecules in the continuum with no explicit water, each at 1 mol/L but for water, which is pure. Against eight measured equilibria, ωB97M-V's net reactions are 28 kJ/mol (109%) too favourable for the four in which HF replaces a borate's OH, and 6 (47%) off on average for the rest.", "smiles": "C[Si](C)(C)N[SiH3] + O >> C[Si](C)(C)O + N[SiH3]", "free_energy_at_25_C_kJ_per_mol": {"ωB97M-V": -39.5, "PBE0-D3(BJ)": -35.5, "r²SCAN-D4": -41.7, "LC-ωPBE-D3(BJ)": -34.5, "CCSD(T)": -37.3, "ωB97M-V in C-PCM": -43.5}, "energy_without_thermal_terms_by_ωB97M-V_kJ_per_mol": -25.6}, "starts_in_the_search": 8707, "series": ["Si–NHSiH₃, with NH₂ or CH₃ on the centre, in which what changes is the number of CH₃ groups on the centre", "Si(CH₃)₃–NHSiH₃ with each etchant"], "structures_ang": {"the separate cluster": ["C 1.220 1.126 -1.463", "Si 0.318 -0.114 -0.391", "C 1.239 -1.742 -0.429", "C -1.441 -0.344 -0.982", "N 0.229 0.483 1.251", "Si -1.137 0.736 2.265", "H 2.236 1.312 -1.075", "H 1.318 0.758 -2.498", "H 0.686 2.090 -1.490", "H 1.328 -2.123 -1.461", "H 2.259 -1.625 -0.025", "H 0.721 -2.505 0.175", "H -1.993 -1.062 -0.353", "H -1.440 -0.737 -2.013", "H -1.998 0.608 -0.987", "H 1.128 0.674 1.697", "H -2.109 1.698 1.678", "H -1.903 -0.513 2.536", "H -0.661 1.278 3.564"], "the reactants' complex": ["C 1.427 2.586 0.202", "Si -0.429 2.491 0.017", "C -1.120 4.023 -0.796", "C -1.207 2.251 1.703", "N -0.794 1.129 -1.037", "Si -2.300 0.775 -1.813", "O 2.208 -1.018 -2.867", "C 0.968 -1.394 1.249", "N -0.183 -2.170 1.818", "C -0.285 -1.900 3.290", "C -1.457 -1.752 1.148", "C 0.043 -3.634 1.590", "O 3.654 -0.275 -0.832", "O 0.181 -2.563 -2.350", "O 1.029 1.296 -3.373", "H 1.927 2.705 -0.772", "H 1.812 1.668 0.678", "H 1.709 3.438 0.842", "H -0.697 4.167 -1.804", "H -0.875 4.912 -0.192", "H -2.218 3.976 -0.889", "H -0.799 1.355 2.198", "H -1.011 3.119 2.355", "H -2.300 2.125 1.622", "H -0.285 0.281 -0.774", "H -2.687 1.907 -2.690", "H -3.428 0.537 -0.869", "H -2.135 -0.452 -2.634", "H 2.742 -1.339 -3.608", "H 1.007 -1.571 0.168", "H 1.891 -1.739 1.728", "H 0.806 -0.331 1.456", "H 0.656 -2.201 3.765", "H -0.460 -0.827 3.433", "H -1.122 -2.482 3.693", "H -1.369 -1.964 0.076", "H -1.604 -0.680 1.316", "H -2.283 -2.327 1.584", "H 0.972 -3.926 2.095", "H 0.123 -3.809 0.511", "H -0.808 -4.187 2.006", "H 3.314 0.604 -0.608", "H 3.104 -0.566 -1.639", "H 0.973 -1.962 -2.575", "H -0.602 -2.044 -2.583", "H 1.500 0.416 -3.224", "H 0.411 1.353 -2.615"], "saddle 1": ["C -0.115 -1.110 1.457", "Si 1.153 -1.221 0.054", "C 2.069 0.357 -0.445", "C 1.888 -2.931 -0.289", "N 0.004 -1.214 -1.429", "Si -1.156 -2.430 -1.803", "O 5.068 -1.365 0.769", "C -2.951 1.022 -0.571", "N -2.465 2.252 0.135", "C -2.713 2.112 1.608", "C -3.201 3.449 -0.386", "C -0.996 2.422 -0.109", "O 1.808 -1.292 -3.569", "O 2.640 -1.173 1.684", "O 2.408 0.903 3.231", "H -0.036 -0.132 1.959", "H -1.151 -1.223 1.104", "H 0.070 -1.878 2.224", "H 2.237 1.018 0.418", "H 1.533 0.927 -1.219", "H 3.060 0.096 -0.851", "H 2.896 -2.815 -0.723", "H 2.001 -3.522 0.633", "H 1.299 -3.529 -1.003", "H -0.389 -0.282 -1.575", "H -1.691 -3.145 -0.607", "H -0.591 -3.490 -2.684", "H -2.316 -1.828 -2.517", "H 4.111 -1.300 1.113", "H -2.745 1.129 -1.642", "H -4.028 0.922 -0.395", "H -2.415 0.157 -0.165", "H -3.790 1.985 1.769", "H -2.164 1.235 1.969", "H -2.355 3.020 2.108", "H -3.010 3.533 -1.463", "H -2.833 4.339 0.138", "H -4.272 3.309 -0.197", "H -0.828 2.501 -1.189", "H -0.661 3.333 0.401", "H -0.474 1.548 0.293", "H 2.464 -1.960 -3.321", "H 1.169 -1.271 -2.797", "H 1.503 1.224 3.110", "H 2.499 -1.956 2.234", "H 4.990 -1.815 -0.084", "H 2.477 0.088 2.620"], "intermediate 1": ["C -0.573 -0.381 2.607", "Si 1.043 0.345 1.936", "C 1.280 0.669 0.081", "C 2.262 1.039 3.218", "N 1.909 -1.368 1.786", "Si 3.432 -1.628 1.032", "O 0.201 -3.051 0.416", "C -1.592 0.884 -2.778", "N -1.932 -0.571 -2.649", "C -0.730 -1.398 -2.996", "C -2.350 -0.864 -1.239", "C -3.056 -0.906 -3.582", "O 1.789 4.046 1.104", "O -2.069 2.424 0.577", "O 0.146 2.175 1.962", "H -0.441 -1.380 3.050", "H -1.300 -0.479 1.783", "H -1.032 0.276 3.363", "H 0.662 1.487 -0.310", "H 1.061 -0.238 -0.502", "H 2.335 0.932 -0.119", "H 1.771 1.701 3.949", "H 2.790 0.245 3.771", "H 3.030 1.645 2.705", "H 1.892 -1.829 2.700", "H 4.060 -2.881 1.542", "H 3.292 -1.772 -0.443", "H 4.435 -0.538 1.235", "H 0.813 -2.412 0.902", "H -0.776 1.114 -2.086", "H -1.286 1.077 -3.813", "H -2.483 1.471 -2.526", "H -0.996 -2.457 -2.896", "H 0.079 -1.141 -2.304", "H -0.438 -1.172 -4.029", "H -1.521 -0.611 -0.568", "H -3.230 -0.254 -1.004", "H -2.591 -1.930 -1.161", "H -3.291 -1.972 -3.476", "H -2.734 -0.686 -4.607", "H -3.925 -0.294 -3.314", "H -1.217 2.302 1.107", "H 2.678 3.683 1.225", "H -2.372 1.525 0.389", "H -0.110 -2.552 -0.352", "H 1.171 3.320 1.440", "H -0.085 2.409 2.872"], "saddle 2": ["C 0.122 0.478 3.626", "Si 1.067 1.254 2.175", "C 2.888 1.677 2.465", "C 0.440 1.438 0.396", "N 1.590 -0.769 1.694", "Si 2.889 -1.189 0.631", "O -0.640 -1.664 0.917", "C -1.020 -0.917 -4.611", "N -1.044 -1.052 -3.119", "C 0.359 -1.172 -2.605", "C -1.698 0.156 -2.518", "C -1.819 -2.279 -2.740", "O -2.269 2.533 2.403", "O -2.812 -0.099 1.360", "O 0.381 2.912 2.636", "H 0.809 -0.131 4.237", "H -0.672 -0.196 3.272", "H -0.336 1.230 4.284", "H 3.465 1.588 1.528", "H 3.342 0.979 3.188", "H 3.030 2.701 2.844", "H -0.652 1.304 0.371", "H 0.643 2.458 0.030", "H 0.875 0.730 -0.320", "H 1.742 -1.237 2.593", "H 2.713 -2.541 0.021", "H 2.982 -0.226 -0.495", "H 4.209 -1.209 1.323", "H 0.445 -1.247 1.285", "H -0.450 -0.017 -4.870", "H -0.540 -1.808 -5.034", "H -2.052 -0.832 -4.970", "H 0.317 -1.278 -1.516", "H 0.910 -0.265 -2.879", "H 0.822 -2.055 -3.059", "H -1.115 1.041 -2.796", "H -2.719 0.229 -2.911", "H -1.714 0.040 -1.429", "H -1.328 -3.151 -3.186", "H -2.841 -2.177 -3.123", "H -1.825 -2.360 -1.647", "H -2.528 0.772 1.707", "H -2.598 3.156 1.739", "H -1.981 -0.635 1.228", "H -0.761 -2.511 1.369", "H -1.289 2.730 2.477", "H 0.662 3.610 2.028"], "the products' complex": ["C 2.786 -0.956 -0.767", "Si 1.330 -0.621 -1.914", "C 1.311 1.214 -2.343", "C 1.626 -1.572 -3.515", "N -2.197 0.773 -0.755", "Si -3.034 1.368 -2.143", "O -0.074 -1.067 -1.229", "C 0.707 2.134 3.733", "N 0.425 1.018 2.774", "C -0.999 0.572 2.926", "C 0.649 1.493 1.371", "C 1.342 -0.133 3.060", "O -3.180 -1.487 0.696", "O -1.719 -2.523 -2.650", "O -0.557 -2.545 0.810", "H 2.848 -2.028 -0.515", "H 2.692 -0.395 0.178", "H 3.741 -0.666 -1.238", "H 1.178 1.841 -1.447", "H 0.482 1.441 -3.035", "H 2.251 1.521 -2.833", "H 1.666 -2.659 -3.330", "H 0.816 -1.386 -4.241", "H 2.577 -1.275 -3.990", "H -1.974 1.463 -0.037", "H -2.247 2.288 -3.016", "H -4.239 2.111 -1.694", "H -3.445 0.213 -2.979", "H -1.357 0.186 -0.940", "H 0.538 1.769 4.753", "H 1.750 2.446 3.606", "H 0.029 2.965 3.507", "H -1.147 0.227 3.956", "H -1.187 -0.241 2.218", "H -1.654 1.424 2.709", "H -0.027 2.333 1.174", "H 0.436 0.666 0.687", "H 1.694 1.809 1.272", "H 1.166 -0.470 4.089", "H 2.376 0.209 2.940", "H 1.121 -0.938 2.350", "H -2.311 -1.937 0.792", "H -2.953 -0.668 0.189", "H -1.370 -2.534 -3.553", "H -1.067 -1.949 -2.130", "H -0.299 -1.975 -0.002", "H -0.501 -3.461 0.503"]}, "run_times": ["search by a learned potential (OrbMol-v2) plus a model of solvation (47 atoms): 1,254 s on 32 vCPUs (AMD EPYC).", "convergence of saddles, with the descents to their ends, by B3LYP-D4 in C-PCM water, in PySCF, 3 runs (47 atoms): 1,847 to 3,480 s each on 16 vCPUs (AMD EPYC).", "relaxation of the lowest candidates by B3LYP-D4 in C-PCM water, in PySCF, 4 runs (47 atoms): 465 to 1,611 s each on 16 vCPUs (AMD EPYC).", "vibrations by B3LYP-D4 in C-PCM water, in PySCF, 12 runs (47 atoms): 1,092 to 2,478 s each on 32 vCPUs (AMD EPYC, Intel Xeon).", "def2-TZVPD single points in PySCF, in four functionals in SMD water, and in ωB97M-V also in C-PCM and a vacuum, 7 runs (47 atoms): 1,660 to 2,515 s each on 8 vCPUs (AMD EPYC, Intel Xeon).", "search by a learned potential (OrbMol-v2) plus a model of solvation, 3 runs (15 to 28 atoms): 20 to 2,044 s each on 16 vCPUs (AMD EPYC, Intel Xeon).", "relaxation of the lowest candidates by B3LYP-D4 in C-PCM water, in PySCF, 4 runs (3 to 19 atoms): 17 to 205 s each on 4 vCPUs (AMD EPYC).", "vibrations by B3LYP-D4 in C-PCM water, in PySCF, 2 runs (19 to 28 atoms): 231 to 659 s each on 16 vCPUs (AMD EPYC).", "relaxation of the lowest candidates by B3LYP-D4 in C-PCM water, in PySCF (28 atoms): 419 s on 8 vCPUs (AMD EPYC).", "search by a learned potential (OrbMol-v2) plus a model of solvation, 2 runs (3 to 7 atoms): 10 to 22 s each on 4 vCPUs (AMD EPYC).", "vibrations by B3LYP-D4 in C-PCM water, in PySCF, 3 runs (3 to 15 atoms): 7 to 264 s each on 4 vCPUs (AMD EPYC).", "def2-TZVPD single points in PySCF, in four functionals in SMD water, and in ωB97M-V also in C-PCM and a vacuum, 5 runs (3 to 28 atoms): 18 to 758 s each on 4 vCPUs (AMD EPYC)."]}